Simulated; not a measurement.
{"fragment": "SiH3N(CH3)2", "formula": "SiC2H9N", "covered_by": "iPr-amd*, 2 in the cell, or 1.3 a nm²", "abbreviations": {"iPr-amd": "N,N'-diisopropylacetamidinate, C8H17N2"}, "face": "NiSi(111)", "about": "Part of a network of reactions for the thermal atomic layer deposition of NiSi on itself. The slab was cut from the crystal at rev-vdW-DF2's lattice (a = 5.156, b = 3.364, c = 5.600 Å), and is 8.2 Å thick, with its lowest 57% of atoms held and Ni and Si outermost. In rev-vdW-DF2 it had the lowest surface energy, by only 1 to 3%, of 39 endings of 9 low-index faces that aren't polar, each in its smallest cell, at chemical potentials midway between those of the film's equilibria with its two neighbouring solids. In rev-vdW-DF2's tests of this slab with Cl, CO and an adatom, a finer k-mesh than the energies' moved an energy of adsorption by up to 0.01 eV (0.8%), a wider cell (where the site was the same) by 0.009 eV (0.7%), and more held layers by 0.03 eV (2.3%), where the percentages are of those energies' mean size.", "method": "Plane-wave PAW DFT in our DFT code. rev-vdW-DF2 made the structures and vibrations, from starts that learned potentials proposed, and r²SCAN+rVV10, optB88-vdW and RPBE are single points on those structures. optB88-vdW is close kin to rev-vdW-DF2, so their agreement shows little. RPBE has no dispersion, so it binds large fragments too weakly, to the slab and to each other. A star marks what is adsorbed. Energies are electronic, with no zero-point energy unless they say so. PET-MAD ran with D3 dispersion. The slab is Ni56Si64, with its lowest 68 atoms held, in a cell of 1.54 nm² by 27.5 Å, with a dipole correction. Its k-mesh is 2×2 shifted for structures and 3×3 shifted for energies, which are extrapolated from a Gaussian smearing of 0.2 eV. Each energy had a search for lower electronic states. rev-vdW-DF2's also tested for a magnet, and the other methods have spin only where it found one. In a bond or a structure the slab's atoms are marked (s) and the layer's (l), and z is from the slab's highest atom under the layer alone. Atoms count as bonded within 1.22 times the sum of their covalent radii plus 0.1 Å, and hollows of different stacking aren't told apart. Wavenumbers are with the slab held still, so by the reduced mass the stretch of a bond to one of its atoms is too low, by up to about half where that atom is much the lighter. The layer is held still too, so the stretch of a heavy atom's bond to one of its light atoms can be several times too low. The layer's copies are spectators, and whatever the equation names is added to them. Every structure has that same count, which stay whole on the slab but are arranged anew, and its energy is taken against the layer alone, as its own search arranged it, which needn't be the lowest way. What is added can squeeze the spectators into the rest of a small cell, which can cost more than on a wide face at this coverage. Only a metal atom that is added, bare or in a complex, may bond to spectators, and not if one of its ligands is their like. Any other bond to one counts as another species, and so as another step. Whether such a layer would form, or last at a process's temperature, isn't tested here.", "the_layer_alone_in_rev-vdW-DF2": {"copies_by_their_bonds": {"N to 1 Ni; N to 1 Si": 2}}, "known_errors": ["Against 9 binding energies of H, O and small molecules on Ru, Rh and Ir, derived from measurements, the mean absolute error was 0.33 eV (29% of the mean size) in rev-vdW-DF2, 0.49 (43%) in r²SCAN+rVV10, 0.33 (29%) in optB88-vdW and 0.29 (25%) in RPBE. In rev-vdW-DF2, all of them were too strong. RPBE's error is mostly that of NH₃ and two alkanes, which it binds too weakly or not at all. In rev-vdW-DF2, 7 differences between them of over 0.2 eV (0.61 on average) were 25% off, and 100% had the right sign. So rev-vdW-DF2 missed our pass mark (0.2 eV and 25%, with differences under 50% off and 85% right in sign). Trends between faces are barely tested. No measured case had a halogen, a precursor or a large ligand, or was on Mo or a compound.", "That check is of clean faces. Among spectators only two values were checked, water's binding among O on Ru and CO's barrier to burning among O on Rh (with 0.44 of a layer, against the measured 0.5), and the mean absolute error was 0.18 eV (20% of the mean size) in rev-vdW-DF2, 0.33 (37%) in r²SCAN+rVV10, 0.18 (21%) in optB88-vdW and 0.27 (30%) in RPBE. These are too few for a pass.", "A lower arrangement may exist. A fragment that is no step's reactant has seldom had such a start.", "Of 161 random states and tops on covered faces, a search twice as long from another seed found one lower by over 0.1 eV for 29 (18%), by 1.12 eV at most, and only a higher one for 25. It found one for 1 of the 2 that had none.", "In 14 random cases with no spin in the narrower cells, VASP's r²SCAN+rVV10 gave the saddles' heights over their two ends within 0.008 eV of this program's on average (1.0% of their mean size), and 0.04 eV at worst."], "search": "The learned potential PET-MAD relaxed 56 starts, and then 40 changes to the lowest. The starts brought the free molecule down onto the layer or into a hole in it, or took its poses from the clean face, so a lower form may lie behind a barrier. Some were set aside, as it broke up (1 start). Another learned potential relaxed the lowest again. DFT relaxed 5 of the proposed structures.", "reaction": "SiH3N(CH3)2(g) → SiH3N(CH3)2*", "its_energy_eV": {"covered": {"rev-vdW-DF2": -0.62, "r²SCAN+rVV10": -0.83, "optB88-vdW": -0.7, "RPBE": 1.14, "range": "1.97 eV, 240% of their mean size (0.21 eV without RPBE)", "signs": "differ, but only by RPBE's"}, "clean": {"rev-vdW-DF2": -1.21, "r²SCAN+rVV10": -1.4, "optB88-vdW": -1.24, "RPBE": -0.09}}, "rise_from_the_clean_face_eV": {"rev-vdW-DF2": 0.6, "r²SCAN+rVV10": 0.56, "optB88-vdW": 0.53, "RPBE": 1.22, "range": "0.69 eV, 95% of their mean size (0.07 eV without RPBE)", "signs": "agree"}, "entrance": "PET-MAD pressed the molecule through the layer onto the slab and lifted it off in several ways, and DFT relaxed only the highest point of the lowest one or two, with the height of its centre held and springs that keep its bonds from stretching far, which can raise it. A point whose layer then moved by over 0.8 Å is passed over, so the easiest way in may be lower. It lay 3.5 Å from the slab, and at -0.39 eV against the free molecule in rev-vdW-DF2. So no clear barrier over the gas was seen, but the potential may hide one further in. The layer moved by up to 0.5 Å in that relaxation, so a point further in may lie higher.", "in_rev-vdW-DF2": {"bonded": "N to 1 Si", "bonded_on_the_clean_face": "N to 1 Si", "bonds_to_the_slab_Å": {"N5–Si(s)": [2.04]}, "own_bonds_Å": {"C1–N5": 1.5, "N5–C6": 1.5, "N5–Si10": 1.84, "Si10–H11": 1.48, "Si10–H12": 1.48, "Si10–H13": 1.5}, "bader_charge_e": -0.09, "bader_charges_e": {"C1": 0.24, "N5": -1.5, "C6": 0.26, "Si10": 2.69}, "work_function_eV": {"the_layer_alone": 3.34, "with_it": 2.94}, "wavenumbers_cm-1": "85 100 125 146 218 249 268 294 314 344 364 431 590 626 657 856 866 883 910 990 1078 1093 1152 1199 1379 1403 1414 1423 1433 1439 2088 2223 2273 2897 2914 2973 2999 3010 3015", "to_the_nearest_spectators_Å": ["Si10–H(l) 2.93", "Si10–H(l) 3.21"], "structure_Å": "C1 0.00 0.00 2.22; H2 -0.91 0.48 1.83; H3 0.08 0.16 3.31; H4 0.88 0.44 1.72; N5 -0.05 -1.47 1.94; C6 -1.25 -2.06 2.60; H7 -1.20 -1.90 3.69; H8 -1.31 -3.13 2.36; H9 -2.15 -1.57 2.19; Si10 1.49 -2.16 2.66; H11 1.74 -3.53 2.18; H12 2.60 -1.21 2.42; H13 1.15 -2.19 4.12; Si(s) -0.08 -1.90 -0.06; H(l) 0.11 -4.65 3.35; H(l) 4.59 -2.99 2.47"}, "notes": ["Some of the clean face's values are from a cell of another width."], "doubts": ["Some of these results are doubtful; see the notes after them."], "notes_on_the_results": {"doubts": ["In rev-vdW-DF2 2 of 5 starts of SiH3N(CH3)2* didn't stay as they were. The lowest of those became SiH2N(CH3)2* + H*, 0.58 eV below the given state, which may be short-lived.", "In rev-vdW-DF2 1 of 5 starts of SiH3N(CH3)2* on the clean face didn't stay as they were. The lowest of those became SiH2N(CH3)2* + H*, 0.48 eV below the given state, which may be short-lived.", "On PET-MAD 13 of 112 starts of SiH3N(CH3)2* on the clean face broke up, so it may split as it lands. Its state is only the lowest that stayed whole."]}, "run_times": ["a search for a fragment's layers with the learned potential PET-MAD (228 atoms): 4,192 s on 16 vCPUs (AMD EPYC).", "anneals by molecular dynamics, and relaxations with a learned potential, and not DFT (174 atoms): 88 s on one shared H100.", "relaxations with a learned potential, and not DFT, 2 runs (174 to 187 atoms): 2 s each on one shared H100.", "rev-vdW-DF2 relaxation of a slab in our DFT code, 9 runs (174 to 187 atoms): 270 to 943 s each on 16 vCPUs (AMD EPYC, Intel Xeon).", "rev-vdW-DF2 single point on a slab in our DFT code, with a search for lower electronic states, 6 runs (174 to 187 atoms): 58 to 1,393 s each on 16 vCPUs (AMD EPYC, Intel Xeon).", "a search for a fragment's poses with the learned potential PET-MAD (133 atoms): 1,913 s on 16 vCPUs (Intel Xeon).", "a search for a fragment's poses among spectators with the learned potential PET-MAD (187 atoms): 2,046 s on 16 vCPUs (AMD EPYC).", "r²SCAN+rVV10 single point on a slab in our DFT code, with a search for lower electronic states, 4 runs (174 to 187 atoms): 541 to 1,372 s each on 16 vCPUs (AMD EPYC, Intel Xeon).", "optB88-vdW single point on a slab in our DFT code, with a search for lower electronic states, 4 runs (174 to 187 atoms): 102 to 210 s each on 16 vCPUs (AMD EPYC, Intel Xeon).", "RPBE single point on a slab in our DFT code, with a search for lower electronic states, 4 runs (174 to 187 atoms): 79 to 148 s each on 16 vCPUs (AMD EPYC, Intel Xeon).", "rev-vdW-DF2 force constants of an adsorbate by finite differences in our DFT code, 3 runs (187 atoms): 697 to 1,090 s each on 16 vCPUs (AMD EPYC).", "rev-vdW-DF2 relaxation with a molecule's height held in our DFT code, with the learned potential PET-MAD choosing the steps, 2 runs (187 atoms): 381 to 655 s each on 16 vCPUs (AMD EPYC)."]}